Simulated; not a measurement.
{"film": "amorphous TiSi₂O₆", "guest": "Sr", "method": "Plane-wave PAW DFT in our DFT code, at Γ, in fixed periodic cells with one added atom of the guest. Many starts were proposed by a learned potential, and r²SCAN found every structure here, with a cutoff of 330 eV, coarse grids and a held total spin. Energies are single points at those structures, with a free spin and the program's search for lower electronic states, in r²SCAN, r²SCAN+rVV10 and PBEsol at 570 eV, and in HSE06 and DD-PBE0 at 510 eV. (The cutoffs are smooth, and the program's warnings quote their upper ends, 10% higher.) Another method may prefer another site, spin or path than r²SCAN's. DD-PBE0 is PBE0 with 1/ε∞ of exact exchange, here 0.37. A full shell with a wide gap was tested for a magnetic state only in r²SCAN. There is no spin–orbit coupling, and no thermal or zero-point term. A cell's highest filled and lowest empty Kohn–Sham levels are given where they lie at the guest, shifted for its images, which can put them outside the gap.", "cells": "The film is modelled by 5 periodic cells, with no surface, which were chosen from 8 for a low energy and a wide gap. They were quenched from the melt, with springs to keep hot anions from pairing: 3 by the learned potential NEP89, under 1 GPa, at a median of about 10 K/ps and 2 by the learned potential PET-MAD-S 1.6 at a median of about 300 K/ps. The learned potential PET-MAD-S 1.6 then annealed each briefly and kept whichever of 210 or more local disturbances lowered it, and r²SCAN+rVV10 relaxed it to zero stress. This record uses 2 of them.", "check_against_measurements": "We found no measured energy of solution or charge level to check these against. Ten ions' bonds in silica, two silicate glasses and As₂Se₃ were a mean of 3.7% from those in X-ray absorption, and mostly too long, which missed our mark of 3%. The measured ions have compensating charges nearby, which these lack, and six are in a glass of another composition.", "known_errors": "Cells scatter by a median 0.14 eV, and in 10 trials another seed's first search moved the stablest energy by a mean of 0.15 eV (each about 6% of a typical one), and at worst by 0.65 eV. In cells four times as large, 9 energies at charge +1 moved by a mean of 0.02 eV (about 1%), 16 at +2 by 0.10 eV (2%), and 10 at higher charges by 0.25 eV (5%), and at worst by 0.53 eV. About a tenth of charged sites have a potential that is centred away from the guest, and can be further off. VASP's r²SCAN, at the same structures, differed from 21 energies of solution by a mean of 0.04 eV (1.5%). A search twice as hard found a site over 0.1 eV lower for 16 of 81 charges, and ended that much higher for 3. Real films have rarer and deeper sites, and other defects, than a few small cells do, and their density may differ.", "film_alone": {"atoms_in_a_cell": {"O": 72, "Si": 24, "Ti": 12}, "density_g_per_cm3": 2.47, "r²SCAN_permittivity_at_Γ_as_a_median_of_three_cells": {"static": 5.7, "optical": 2.7}, "gap_at_Γ_eV": {"r²SCAN": 3.78, "r²SCAN+rVV10": 3.78, "PBEsol": 3.38, "HSE06": 5.08, "DD-PBE0": 7.1}}, "definitions": "An energy of solution is that of moving one atom from its own crystal (fcc Sr, relaxed in each semilocal method on a dense mesh), or from the vacuum, to the lowest site found in a cell. Any electrons go to or from the middle of that method's gap. A real contact sets another Fermi level, and each eV higher adds the charge × 1 eV, so a negative energy needn't mean that the metal dissolves. A charge is the whole cell's, and needn't be the guest's oxidation state. Its images are corrected by Kumagai and Oba's scheme. Charges from 0 to +2 were tried. A learned potential relaxed over 100 starts in a cell, in its voids and its bonds, and at each charge r²SCAN relaxed the lowest few and some others. In cell 1 r²SCAN also started from low sites found there for Ca. In cell 2 r²SCAN also started from low sites found there for Ba and Ca. The guest replaces no atom, so a slow reaction with the film could end lower. A charge has values only if r²SCAN leaves no loose electron, hole or spin in the film in at least half of the cells, though the film's own bonds may take up or give a pair of electrons. A level under 0 or over the gap lies in a band. Two of the film's atoms count as bonded up to 0.33 Å over their covalent radii's sum, unless both are Si, Ge, B or P and they share two or more N, O or C neighbours. A bond is listed as broken or made only if their distance also changes by over 0.5 Å, and a metal's contacts with metals, Si or Ge aren't listed.", "stablest_charge_at_mid-gap": {"r²SCAN": "+2", "r²SCAN+rVV10": "+2", "PBEsol": "+2", "HSE06": "+2", "DD-PBE0": "+2"}, "its_mean_energy_of_solution_eV": {"from_its_crystal": {"r²SCAN": -5.52, "r²SCAN+rVV10": -5.7, "PBEsol": -4.97}, "from_the_free_atom": {"r²SCAN": -7.35, "r²SCAN+rVV10": -7.68, "PBEsol": -6.78, "HSE06": -7.05, "DD-PBE0": -7.46}}, "methods_agree_on": {"the_sign_from_its_crystal": true, "the_sign_from_the_free_atom": true}, "by_charge": {"+2": {"mean_from_its_crystal_eV": {"r²SCAN": -5.52, "r²SCAN+rVV10": -5.7, "PBEsol": -4.97}, "mean_from_the_free_atom_eV": {"r²SCAN": -7.35, "r²SCAN+rVV10": -7.68, "PBEsol": -6.78, "HSE06": -7.05, "DD-PBE0": -7.46}, "r²SCAN_lowest_sites": {"cell 1": {"from_its_crystal_eV": -5.3, "charge_correction_in_that_eV": 1.23, "film's_bonds_changed": {"broken": {"Si–O": 1, "Ti–O": 1}, "made": {"Ti–O": 1}}, "neighbours_Å": "O 2.48, O 2.58, O 2.61, O 2.75, O 2.81, O 2.93, O 3.19", "guest's_Bader_charge_e": 1.73, "cell's_moment_μB": 0, "atoms_within_3.6_Å_of_the_guest_xyz": "O -1.23 2.00 -0.81; O 0.87 1.68 1.75; O 1.03 1.54 -1.84; O -0.96 -2.57 0.19; O 2.14 -0.72 -1.67; O -2.10 -1.16 -1.69; Si -2.43 -1.97 -0.32; O -2.93 -0.95 0.83; Si -0.17 2.66 -1.81; O -1.70 2.10 1.77; Si -0.46 1.78 2.71; O -0.57 0.27 3.29; Si 1.89 0.50 -2.74; O 3.16 0.71 1.26"}, "cell 2": {"from_its_crystal_eV": -5.74, "charge_correction_in_that_eV": 1.21, "film's_bonds_changed": "none", "neighbours_Å": "O 2.52, O 2.56, O 2.60, O 2.78, O 2.83, O 2.84, O 2.85, O 2.93", "guest's_Bader_charge_e": 1.73, "cell's_moment_μB": 0, "atoms_within_3.6_Å_of_the_guest_xyz": "O 0.37 -2.36 -0.80; O -1.87 0.90 1.51; O 1.00 2.22 -0.90; O -0.37 -2.27 1.56; O -0.06 -0.73 -2.74; O 2.39 -0.82 1.30; O 0.51 2.30 1.59; O -2.68 0.29 -1.15; Si 0.60 -2.19 -2.41; Si -0.30 -3.33 0.35; Si 1.44 3.05 0.48; Ti -3.29 1.10 0.35; O 0.63 -0.88 3.34; Ti -1.05 2.18 2.58"}}}}, "charges_with_no_value": {"0": "In r²SCAN an electron lies in the film, away from the guest, in most or all of the cells.", "+1": "In r²SCAN an electron lies in the film, away from the guest, in most or all of the cells."}, "doubts": ["Some of these results are doubtful; see the notes after them."], "notes_on_the_results": {"doubts": ["At charge +2 in cell 1, the film ends 0.06 eV lower in r²SCAN once the guest is taken out again, and that gain isn't counted."]}, "run_times": ["the guest's starting places, by geometry alone, 2 runs: 8 to 10 s each on 4 vCPUs (AMD EPYC 9755).", "relaxations with a learned potential, and not DFT, 12 runs (109 atoms): 4 to 49 s each on one shared H100.", "relaxations at each charge, in r²SCAN at the searches' cutoff, in our DFT code, 2 runs (109 atoms): 38 to 40 s each on one H100.", "relaxations at each charge, in r²SCAN at the searches' cutoff, in our DFT code, 3 runs (109 atoms): 1 to 110 s each on 4 vCPUs (AMD EPYC 9755).", "single points in r²SCAN, then r²SCAN+rVV10, then PBEsol, with the search for lower states, in our DFT code, 4 runs (108 to 109 atoms): 96 to 171 s each on 8 vCPUs (AMD EPYC, AMD EPYC 9755).", "single points in HSE06, then DD-PBE0, with the search for lower states, in our DFT code, 2 runs (108 atoms): 19 to 23 s each on one H200.", "relaxations of the film with the guest taken out, in r²SCAN at the searches' cutoff, in our DFT code, 2 runs (108 atoms): 68 to 73 s each on 4 vCPUs (AMD EPYC 9755).", "single points in r²SCAN, with the search for lower states, in our DFT code (108 atoms): 66 s on 8 vCPUs (AMD EPYC 9755).", "single points in HSE06, then DD-PBE0, with the search for lower states, in our DFT code, 2 runs (109 atoms): 17 to 24 s each on one H100.", "the free atom in r²SCAN, in our DFT code (1 atoms): 42 s on 8 vCPUs (AMD EPYC).", "the free atom in r²SCAN+rVV10, in our DFT code (1 atoms): 44 s on 8 vCPUs (AMD EPYC).", "the free atom in PBEsol, in our DFT code (1 atoms): 8 s on 8 vCPUs (AMD EPYC).", "the free atom in HSE06, in our DFT code (1 atoms): 36 s on 8 vCPUs (AMD EPYC).", "the free atom in DD-PBE0, in our DFT code (1 atoms): 41 s on 8 vCPUs (AMD EPYC 9755).", "the guest's own crystal, relaxed in r²SCAN, in our DFT code (1 atoms): 41 s on 8 vCPUs (AMD EPYC).", "the guest's own crystal, relaxed in r²SCAN+rVV10, in our DFT code (1 atoms): 44 s on 8 vCPUs (AMD EPYC).", "the guest's own crystal, relaxed in PBEsol, in our DFT code (1 atoms): 12 s on 8 vCPUs (AMD EPYC)."]}